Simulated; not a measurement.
{"formula": "Zr4C2Se", "space_group": "R-3m", "property": "orbital make-up of the electronic states", "method": {"name": "r²SCAN, with Löwdin's projections of the states", "program": "our DFT code", "known_error": "In our tests on 61 crystals, our DFT code and VASP agreed within 0.05 eV on a centre and 1 point on a share nine times in ten, but another choice of orbitals often changes a share by 10 to 60% of itself, and typically moves a centre by 0.1 eV, or by 0.3 for an early metal's d and 0.7 for a metal's p."}, "notes": ["Our DFT code projects the states on free atoms' orbitals, made orthogonal by Löwdin's method, and our own script averages over energy, so counts and shares are approximate.", "A shell's centre is the mean energy of the middle 80% of its filled states, over all its element's atoms, and its marks are the means around their 10% and 90% points. Its count includes its share of the bonds, so a formally empty shell has one too.", "Energies are from the Fermi level, and states are counted down to −17 eV. A shell may have gaps between its marks, so its centre is a mean and needn't be a level. Weight in a distant band can pull a mark far out, and the centre too.", "Densities of states are of both spins, and are converged to about 5%, except beside narrow peaks and in dips. Those at the Fermi level are averaged over about 0.1 eV, so beside a steep edge they take in its tail.", "The rest of the states lies in shells that aren't named, such as most elements' outer s, or in no orbital, as between the atoms. Most metals' empty p shells aren't projected on, so their neighbours' counts and shares take in part of that weight.", "These states are calculated without spin–orbit coupling, which would split Se 4p."], "caution": "The crystal's structure or ground state is in some doubt; see the notes after the results.", "values": {"filled_shells": {"Zr 4d": {"electrons_per_atom": 2.9, "centre_eV": -2.74, "lower_mark_eV": -7.9, "upper_mark_eV": -0.6}, "C 2p": {"electrons_per_atom": 3.3, "centre_eV": -3.39, "lower_mark_eV": -4.5, "upper_mark_eV": -2.4}, "Se 4p": {"electrons_per_atom": 4.6, "centre_eV": -4.7, "lower_mark_eV": -6.4, "upper_mark_eV": -2.3}}, "states_at_the_fermi_level_per_eV_per_atom": 0.33, "mean_states_per_eV_per_atom_in_ranges_from_the_fermi_level": {"−1.5 to 0 eV": 0.51, "−0.3 to 0 eV": 0.26, "0 to 0.3 eV": 0.34, "0 to 1.5 eV": 0.51}, "shares_at_the_fermi_level_percent": {"Zr 4d": 80, "C 2p": 7, "Se 4p": 2, "the rest": 11}, "states_at_the_fermi_level_per_eV_per_atom_of_its_element": {"Zr 4d": 0.47, "C 2p": 0.082, "Se 4p": 0.043}}, "structure": {"cell": {"a": 3.422, "c": 35.119}, "sites": [["Zr", "6c", 0, 0, 0.1265], ["Zr", "6c", 0, 0, 0.2769], ["C", "6c", 0, 0, 0.4234], ["Se", "3a", 0, 0, 0]], "relaxed_in": "r²SCAN", "starting_structure": "a calculated one from the Alexandria database"}, "ground_state": {"method": "r²SCAN", "program": "our DFT code", "energy_above_hull_meV_per_atom": 56, "magnetic_order": "ferromagnetic", "kind_of_order_is_decided_in_this_method": false}, "notes_on_the_results": {"notes": ["Within 1.5 eV of the Fermi level the density of states, per eV and atom and averaged over about 0.1 eV, is highest (0.83) at −0.75 eV. It stays above half of that from −1.53 to −0.43 eV, which reaches beyond those 1.5 eV. Within 1.5 eV of the Fermi level it is lowest (0.18) at −0.25 eV.", "The remaining notes are on the crystal's structure and ground state.", "The magnetic order is undecided, since a rougher run with opposed spins, which are slight within the atomic spheres, ended near or below parallel spins and wasn't followed up. DFT often gives a metal weak moments that the real one lacks, so this one's may not be real."]}, "run_times": {"this_property": ["Our DFT code, r²SCAN single point with density of states (7 atoms, 12×12×12 k-mesh, 22×22×22 k-mesh for the density of states, spin-polarised): 75 s on 16 vCPUs (AMD EPYC)."]}}